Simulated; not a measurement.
{"formula": "Ba2LaUO6", "space_group": "R-3", "property": "magnetic ordering temperature, exchange couplings and magnons", "method": {"name": "r²SCAN+U (U = 1 eV on uranium) fit to collinear orders' energies, with a classical Monte Carlo", "program": "The DFT code and UppASD 6.0.2", "known_error": "Our tests had too few crystals with such spins to give its error."}, "notes": ["These values belong to the calculated collinear order, which may well not be the real one, and another order would have others.", "The couplings are from the energies of collinear orders, with the relaxed crystal held. 12 runs were made, in cells of up to 40 atoms. The k-meshes have 16 to 36 points.", "The Curie–Weiss temperature is much rougher than an ordering temperature, and can have the wrong sign where couplings compete.", "With the same couplings, quantum spins S would have mean-field and Curie–Weiss temperatures (S + 1)/S times as large as these classical ones.", "With a U the couplings and magnons may still be too strong. Classical spins order too low, which can hide that in the temperature.", "The remaining notes are on the crystal's structure and ground state.", "The ground state's moments on uranium are the spins alone, without the orbital moments that spin–orbit coupling brings. The real moments on uranium, and their order, may be quite different, or they may vanish.", "In our tests on UO₂, CeO₂ and CeF₃, the gap in r²SCAN+U was about 1 to 3 eV too narrow (against the measured gaps in Chen and Kaltsoyannis, J. Phys. Chem. C 126, 11426, 2022; Lukens et al., Chemical Science, 2023; and Itoh et al., Journal of Luminescence, 2009).", "With spin–orbit coupling a gap in r²SCAN+U is usually too narrow, so it needn't be nearer the real one than the gap without.", "r²SCAN+U can choose the wrong magnetic order, or give one to a crystal that really has none."], "caution": "Some of these results are doubtful; see the notes after them.", "values": {"neel_temperature_K": null}, "structure": {"cell": {"a": 6.343, "c": 15.211}, "sites": [["Ba", "6c", 0, 0, 0.2537], ["La", "3a", 0, 0, 0], ["U", "3b", 0, 0, 0.5], ["O", "18f", 0.0232, 0.4323, 0.2478]], "relaxed_in": "r²SCAN+U (U = 1 eV on uranium)", "starting_structure": "a guess, made by putting other elements into another crystal's structure, and relaxing or resizing it with learned potentials"}, "ground_state": {"method": "r²SCAN+U", "program": "dft", "energy_above_hull_meV_per_atom": 0, "magnetic_order": "antiferromagnetic", "kind_of_order_is_decided_in_this_method": false}, "notes_on_the_results": {"notes": ["Because of the f moments of U, none of the figures below is given as a value.", "They are fitted to E = −Σ J e·e over pairs of unit vectors, so a positive J favours parallel spins. There are 3 couplings, out to 8.9 Å, which take in those of longer bonds. The fit misses the energies by 0.00 meV per spin, where those energies span 0.33 meV per spin. The spins are U 1.0 μB, by the orders' net moments. Spin–orbit coupling is left out, and the functional describes the f moments of U badly, so what follows may be far from the truth.", "The chief couplings in meV, each with the first atom's number of such neighbours and how their spins lie: U–U 0.00 (6 at 6.25 Å, opposed), 0.00 (6 at 6.34 Å, parallel), −0.05 (6 at 8.91 Å, opposed).", "All of one atom's couplings add up to: U +0.34 meV. In such a sum each counts as positive where it favours this order. In the model, parallel spins lie 0.33 meV per spin above this order, with the structure held.", "In the model this order is stable against every small turn, so no spiral, canting or other order lies lower.", "In a classical Monte Carlo (UppASD) it orders at 1.0 K, against 1.3 K in mean field. The order's stiffness depends on distant couplings, which stand in for all longer ones, so the Monte Carlo's figure is rough. The Curie–Weiss temperature is −1.2 K for these classical spins.", "Magnons, by UppASD's linear spin-wave theory without anisotropy: their band is 0.68 meV wide, and long waves travel at 0.52 km/s. But the long waves depend too much on distant couplings for that to be given as a value.", "The remaining notes are on the crystal's structure and ground state.", "The magnetic order is undecided, since the lowest states are too close to rank with confidence.", "The gap depends on the order: in r²SCAN+U and on the same k-points, another state, with a net moment of 1.0 μB per formula unit, has a gap that is 0.08 eV narrower."]}, "run_times": {"this_property": ["r²SCAN+U single point, 2 runs (20 atoms, 32 k-points, spin-polarised): 33 to 43 s each on 4 vCPUs (Intel Xeon).", "r²SCAN+U single point, 10 runs (spin-polarised): from 21 s (20 atoms, 36 k-points) to 2.3 min (40 atoms, 3×3×3 k-mesh) on 16 vCPUs (Intel Xeon), summing to 11 min.", "UppASD, classical Heisenberg Monte Carlo temperature scan with the model's ground state and spin waves (2 spins and 18 couplings per cell, supercells of some thousands of spins): 22 s on 16 vCPUs (AMD EPYC).", "Together these used 3.1 vCPU-hours."]}}